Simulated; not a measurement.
{"formula": "YRhZn2", "space_group": "Cmcm", "property": "plasma frequency and Fermi velocity", "method": {"name": "r²SCAN", "program": "The DFT code and BoltzTraP2 26.3.1", "known_error": "In our tests on 28 metals, its plasma frequencies missed the measured ones by 13% in the median and were mostly too high, most of all in the magnets Fe and FeSn, at 1.7 and 2.6 times the measured."}, "notes": ["BoltzTraP2 interpolated the bands from 1777 irreducible k-points. The sums over the Fermi surface are at 300 K, without spin–orbit coupling. The plasma frequency is Drude's, unscreened. All electrons are taken to have one mean free path λ, which isn't calculated. Correlations that make electrons heavier are left out."], "values": {"plasma_frequency_eV": 4.45, "rms_fermi_velocity_1e5_m_per_s": 5.04, "resistivity_times_mean_free_path_1e-16_ohm_m2": 13.7, "lowest_plasma_frequency_eV": 2.63, "highest_plasma_frequency_eV": 5.23, "resistivity_times_mean_free_path_along_best_axis_1e-16_ohm_m2": 9.96, "resistivity_times_mean_free_path_along_worst_axis_1e-16_ohm_m2": 32.1}, "structure": {"cell": {"a": 4.176, "b": 9.604, "c": 7.095}, "sites": [["Y", "4c", 0, 0.0751, 0.25], ["Rh", "4c", 0, 0.7888, 0.25], ["Zn", "8f", 0, 0.3614, 0.057]], "relaxed_in": "r²SCAN", "starting_structure": "a calculated one from the Alexandria database"}, "ground_state": {"method": "r²SCAN", "program": "dft", "energy_above_hull_meV_per_atom": 46, "magnetic_order": "none"}, "notes_on_the_results": {"notes": ["The plasma frequency is 5.23 eV along a, 5.02 along c and 2.63 along b, with a root mean square of 4.45. On their own k-mesh, these sums have 0.53 states per eV and atom at the Fermi level.", "The resistivity times λ is 9.96 × 10⁻¹⁶ Ω m² along a, 11.4 along c and 32.1 along b, with a harmonic mean of 13.7."]}, "run_times": {"this_property": ["r²SCAN single point with band energies (8 atoms, 288 k-points, bands at 102 k-points): 18 s on 4 vCPUs (AMD EPYC).", "r²SCAN single point with band energies, 6 runs (8 atoms, 288 k-points): from 10 s (bands at 264 k-points) to 44 s (bands at 1,777 k-points) on 16 vCPUs, summing to 97 s.", "BoltzTraP2, band interpolation and Boltzmann transport, 4 runs (8 atoms): from 6 s (6 bands, 102 irreducible k-points) to 20 s (7 bands, 1,777 irreducible k-points) on 4 vCPUs (AMD EPYC), summing to 38 s.", "Together these used 30 vCPU-minutes."]}}